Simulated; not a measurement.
{"formula": "Mg2GeSe4", "space_group": "Pnma", "property": "point defect", "of": {"defect": "Se vacancy", "site": ["Se", "8d", 0.168, 0.5157, 0.2458]}, "method": {"name": "HSE06 supercell at one k-point, with the atoms held where r²SCAN left them after a search in PBEsol, and corrected for its size", "program": "VASP 6.6.1, with our DFT code for the band gap and the permittivities, and pydefect 0.10.1 for the correction", "known_error": "Seven anion vacancies' levels were 0.5 eV from measured ones on average."}, "notes": ["Charges from +2 to 0 were calculated, in a supercell of 56 atoms whose images lie 10.1 Å apart. There, at one mean-value k-point, away from Γ, VASP relaxed nine defect structures with PBEsol, and then, with r²SCAN, the best at each charge that the defect held. A relaxation stops, often at its first step in the second functional, once it is predicted to gain under 4 meV more in the first or 8 meV in the second, and that gain is counted. One that runs out of steps may have up to 50 meV left. The size correction (after Kumagai and Oba) uses a static permittivity of 9.8 to 11.5 by axis. Of three sites it is on the one that is lowest at a charge of +2, by 0.10 and 0.21 eV in PBEsol. Its other charges were started only there, and on another site its levels may differ.", "The remaining notes are on the crystal's structure and ground state.", "The gap in r²SCAN is typically 20 to 30% too narrow, by our tests."], "caution": "Some of these results are doubtful; see the notes after them.", "values": {"host_band_gap_eV": 2.43, "stable_charges": [2, 0], "further_charges_may_be_stable": true, "transition_levels": [{"charges": "+2/0", "above_valence_band_eV": 0.76, "below_conduction_band_eV": 1.66}]}, "structure": {"cell": {"a": 13.503, "b": 7.856, "c": 6.341}, "sites": [["Mg", "4a", 0, 0, 0], ["Mg", "4c", 0.2312, 0.25, 0.4968], ["Ge", "4c", 0.4116, 0.25, 0.9108], ["Se", "4c", 0.0709, 0.25, 0.748], ["Se", "4c", 0.4073, 0.25, 0.2787], ["Se", "8d", 0.168, 0.5157, 0.2458]], "relaxed_in": "r²SCAN", "starting_structure": "a calculated one from the Materials Project"}, "ground_state": {"method": "r²SCAN", "program": "our DFT code", "energy_above_hull_meV_per_atom": 0, "magnetic_order": "none"}, "notes_on_the_results": {"notes": ["VASP then ran HSE06 on three of the defect's structures and on the perfect cell, with the atoms held. Those are the states that were stable in r²SCAN or might become so, and the hybrid hasn't tested any other charge. The valence-band top is the perfect cell's highest level, moved by r²SCAN's step from its k-point to the true top, and the gap of 2.4 eV is HSE06's by our DFT code.", "As the Fermi level rises through the gap, the defect's charge seems to go from +2 to 0. (+2/0) lies 0.76 eV above the valence-band top and 1.66 eV below the conduction-band bottom. It takes more than one electron at once, but there the charge +1 lies 0.00 eV higher, so near that a negative U isn't shown. No negative state was found to be stable in the gap.", "Counting from the valence-band top, the study from r²SCAN's energies, in the same gap, has (+2/+1) at 0.71 eV; (+1/0) at 0.77 eV.", "At a charge of +2, its nearest Ge (at first 2.38 Å away) moves about 0.6 Å outwards, and its 3 nearest Mg (at first 2.76 to 2.78 Å away) move about 0.3 Å outwards. At a charge of 0, its nearest Ge (at first 2.38 Å away) moves about 0.5 Å inwards, and its 3 nearest Mg (at first 2.76 to 2.78 Å away) move about 0.25 Å outwards.", "No run was made at a negative charge, since the search stops where PBEsol shows no level of the defect's own for more electrons, so such a state isn't ruled out.", "The study in r²SCAN has these doubts, which the hybrid hasn't tested. A separate search, for the crystal's doping limits, found this defect lower, with a formation energy at the valence-band top of 6.04 eV at a charge of −2, though perhaps on another site. So a stable charge or a level may be missing or wrong here.", "HSE06 often makes so wide a gap too narrow, by a few tenths of an eV or, in the widest, by over 2 eV, so levels may lie further from one edge or both than is given, and one just inside the true gap may be missed.", "The remaining notes are on the crystal's structure and ground state.", "Learned potentials relaxed some other structures of this formula and put them higher, and DFT didn't calculate them, so one may still be lower."]}, "run_times": {"this_property": ["Our DFT code, r²SCAN single point (28 atoms, 18 k-points): 24 s on 4 vCPUs (AMD EPYC).", "Our DFT code, HSE06 single point with band energies (28 atoms, 18 k-points, bands at 1 k-point): 2.7 min on 32 vCPUs (AMD EPYC).", "Our DFT code, r²SCAN single point with band energies (28 atoms, 32 k-points, bands at 4 k-points): 13 s on 16 vCPUs (AMD EPYC).", "Our DFT code, r²SCAN DFPT Γ-point phonons, permittivity and Born charges with their ground state (28 atoms, 24 k-points, further k-points of its own for the field's response): 5.5 min on 16 vCPUs (AMD EPYC).", "pydefect, finite-size charge corrections, 10 runs: 2 to 4 s each on 4 vCPUs, summing to 25 s.", "Its runs, timed or not, include those on the perfect crystal, and the semilocal search for the defect's structures."]}}